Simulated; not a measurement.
{"reaction": "Ni(CO)3(NH3) → Ni(CO)3 + NH3", "what": "Loss of NH3 from amminetricarbonylnickel as a neutral molecule, in the gas", "ligands": {"CO": "carbonyl", "NH3": "ammine"}, "about": "Each species is calculated as one uncharged molecule in vacuum, in its lowest form found, whatever its form in a real solid, liquid or vapour. Molecules are chosen to fill series, and some have never been made.", "series": ["Loss of L from Ni(CO)3L as a neutral molecule, in the gas"], "method": {"program": "The DFT code, in Gaussian basis sets, with all electrons and scalar relativity (X2C).", "structures": "Shapes, conformers and spins were searched with the learned potential OrbMol-v2. The lowest few of each spin were then relaxed in PBE0-D3(BJ), which also gave the harmonic vibrations. That used x2c-TZVPPall on C and H, and the energies' basis on other atoms.", "energies": "Single points on those structures, each with a search for lower electronic states, in x2c-TZVPPall (quadruple zeta from K on) with added diffuse functions, and with no counterpoise correction. Open shells are unrestricted, and so is a singlet where that lowers it. Each species has the spin that is lowest in ωB97M-V, which is the main method. ωB97M(2) is a double hybrid.", "CCSD(T)": "On restricted Hartree–Fock orbitals, in x2c-TZVPPall, plus MP2's change on going to x2c-QZVPPall with added diffuse functions. Hf to Hg instead have cc-pwCVTZ-PP and cc-pwCVQZ-PP, with core potentials. The valence is correlated, with any shells just under it, and the rest is frozen. It isn't extrapolated to a complete basis.", "thermal_terms": "An ideal gas at 1 bar, of rigid rotors with PBE0-D3(BJ)'s unscaled harmonic vibrations. The entropy of modes under about 100 cm⁻¹ is damped by Grimme's formula. Only one conformer counts, so entropies and free energies of floppy molecules are rough. All the methods share these terms, and the spin–orbit shift.", "charges_and_bond_orders": "Intrinsic charges and spin populations come from the DFT code's own form of intrinsic atomic orbitals, and bond orders are Wiberg–Mayer indices in similar orbitals.", "spin_orbit_coupling": "Only degenerate radicals' first-order lowering is counted, from their PBE0 orbitals, or for a free atom from the DFT code's built-in PBE atom."}, "check_against_measurements": "On 25 measured binding enthalpies of neutral ligands (mostly CO on transition metals, and amines and ethers on group 13), ωB97M-V is off by a mean of 13 kJ/mol (12%), and misses the marks that were set beforehand. Its changes between like molecules are 52% off, and 23 of the 27 clear ones have the right sign. The other methods' mean errors are PBE0-D3(BJ) 14% (a miss), r²SCAN-D4 17% (a miss), ωB97M(2) 27% (a miss), CCSD(T) 9.9% on 18. CCSD(T)'s leaves out 2 cases with a free Cu atom or opposed spins, withheld by a rule made after this check showed that such values can be far off.", "check_of_the_search": "Of 139 random reactions that were searched again, with 2.5 times the effort and other random starts, 0 of 263 species and 2 of 32 saddles came out over 4 kJ/mol lower. The largest fall in a barrier was 41 kJ/mol (13%). The reaction enthalpies moved by a mean of 0.1 kJ/mol (0.04%). That leaves out 1 whose repeat hadn't ended.", "doubts": ["Some of these results are doubtful; see the notes after them."], "products_less_reactants": {"enthalpy_at_298_K_kJ_per_mol": {"ωB97M-V": 53.3, "PBE0-D3(BJ)": 60.2, "r²SCAN-D4": 78.7, "ωB97M(2)": 102.8, "CCSD(T)": 74.4}, "agreement": "The 5 values agree on its sign. They span 49 kJ/mol, or 93% of ωB97M-V's.", "its_parts_kJ_per_mol": {"ωB97M-V electronic energy": 62.5, "spin–orbit shift": 0.0, "PBE0-D3(BJ) zero-point energy": -11.8, "heating to 298 K": 2.7}, "PBE0-D3(BJ)_entropy_at_298_K_J_per_mol_K": 137, "ωB97M-V_Gibbs_energy_at_1_bar_kJ_per_mol": {"298 K": 13, "500 K": -16, "700 K": -44}, "D3(BJ)_dispersion's_part_of_PBE0's_value_kJ_per_mol": 8.7}, "the_broken_bond_in_PBE0-D3(BJ)": {"ligand": "NH3", "distances_Å": {"Ni–N": 2.103}, "bond_order": 0.18, "relaxed_force_constant_N_per_m": 81, "ligand's_intrinsic_charge_e": 0.13, "ligand's_Bader_charge_e": 0.12, "electronic_energy_to_part_the_unrelaxed_fragments_kJ_per_mol": 96, "their_relaxation_afterwards_kJ_per_mol": {"the rest": -27, "the ligand": 0}}, "ceilings_on_the_rate": {"method": "A rough ceiling, as no path was searched: the equilibrium constant, times the rate at which the two products would rejoin if every collision of hard spheres 5 Å across did so, and at most kT/h. A barrier to rejoining, a change of spin or the need to line up makes the real rate lower, perhaps by powers of ten. It's the forward rate alone, in the high-pressure limit, so a small molecule at a reactor's pressure can be far slower, and a surface far faster. The rates aren't checked against measurements, and an error of 10 kJ/mol changes one 8-fold at 300 °C. The methods share their entropies, whose error can be tenfold too, and isn't in the spread.", "200 °C": {"log10_of_the_rate_per_s": {"ωB97M-V": 11.3, "PBE0-D3(BJ)": 10.6, "r²SCAN-D4": 8.5, "ωB97M(2)": 5.9, "CCSD(T)": 9.0}, "spread_across_methods_in_powers_of_ten": 5.5, "in_ωB97M-V": {"set_by": "the products' parting", "ΔH_kJ_per_mol": 52, "log10_of_the_prefactor_of_exp(−ΔH/RT)_per_s": 17.1}}, "300 °C": {"log10_of_the_rate_per_s": {"ωB97M-V": 12.4, "PBE0-D3(BJ)": 11.7, "r²SCAN-D4": 10.0, "ωB97M(2)": 7.8, "CCSD(T)": 10.4}, "spread_across_methods_in_powers_of_ten": 4.5, "in_ωB97M-V": {"set_by": "the products' parting", "ΔH_kJ_per_mol": 51, "log10_of_the_prefactor_of_exp(−ΔH/RT)_per_s": 17.0}}, "400 °C": {"log10_of_the_rate_per_s": {"ωB97M-V": 13.1, "PBE0-D3(BJ)": 12.5, "r²SCAN-D4": 11.1, "ωB97M(2)": 9.2, "CCSD(T)": 11.4}, "spread_across_methods_in_powers_of_ten": 3.8, "in_ωB97M-V": {"set_by": "the products' parting", "ΔH_kJ_per_mol": 49, "log10_of_the_prefactor_of_exp(−ΔH/RT)_per_s": 16.9}}}, "species": [{"species": "Ni(CO)3(NH3)", "name": "amminetricarbonylnickel", "formula": "C3H3NNiO3", "spin": "singlet", "starts_relaxed": {"by the learned potential": 16, "by DFT, until clearly higher": 2}, "in_PBE0-D3(BJ)": {"bonds_to_the_centre": [{"ligand": "CO", "count": 3, "distances_Å": {"Ni–C": 1.779}, "bond_order": 0.72, "relaxed_force_constant_N_per_m": 247, "ligand's_intrinsic_charge_e": -0.25}, {"ligand": "NH3", "count": 1, "distances_Å": {"Ni–N": 2.103}, "bond_order": 0.18, "relaxed_force_constant_N_per_m": 81, "ligand's_intrinsic_charge_e": 0.13}], "angles_degrees": {"C–Ni–C": [112], "C–Ni–N": [107]}, "centre's_charge_e": {"intrinsic": 0.63, "Bader": 0.5}, "dipole_moment_D": 4.99, "highest_filled_level_eV": -6.59, "orbital_gap_eV": 5.24, "zero_point_energy_kJ_per_mol": 164.5, "entropy_at_298_K_J_per_mol_K": 413, "strongest_harmonic_infrared_bands_[cm⁻¹,km/mol]": [[476, 110], [1173, 116], [2094, 2547], [2170, 142], [3638, 60]], "atoms_Å": "Ni 0.000 0.000 0.000; C -0.126 -0.198 -1.764; O -0.165 -0.245 -2.902; C -0.939 1.397 0.578; O -1.487 2.343 0.898; C 1.694 0.074 0.538; O 2.787 0.198 0.836; N -0.848 -1.714 0.875; H -0.364 -2.553 0.583; H -1.819 -1.818 0.614; H -0.807 -1.675 1.884"}}, {"species": "Ni(CO)3", "name": "tricarbonylnickel", "formula": "C3NiO3", "spin": "singlet", "starts_relaxed": {"by the learned potential": 16, "by DFT, until clearly higher": 3}, "in_PBE0-D3(BJ)": {"bonds_to_the_centre": [{"ligand": "CO", "count": 3, "distances_Å": {"Ni–C": 1.783}, "bond_order": 0.69, "relaxed_force_constant_N_per_m": 247, "ligand's_intrinsic_charge_e": -0.16}], "angles_degrees": {"C–Ni–C": [120]}, "centre's_charge_e": {"intrinsic": 0.48, "Bader": 0.46}, "dipole_moment_D": 0.0, "highest_filled_level_eV": -7.44, "orbital_gap_eV": 4.66, "zero_point_energy_kJ_per_mol": 62.2, "entropy_at_298_K_J_per_mol_K": 357, "strongest_harmonic_infrared_bands_[cm⁻¹,km/mol]": [[485, 182], [516, 21], [2128, 2682]], "atoms_Å": "Ni 0.000 0.000 0.000; C 0.819 -1.039 -1.196; O 1.339 -1.700 -1.957; C 0.043 1.773 -0.182; O 0.070 2.902 -0.297; C -0.860 -0.735 1.378; O -1.407 -1.203 2.255"}}, {"species": "NH3", "name": "ammonia", "formula": "H3N", "smiles": "N", "spin": "singlet"}], "notes_on_the_results": {"doubts": ["The DFT code warned of Ni(CO)3(NH3) in CCSD(T) (failed full ci check), so that method's value is less sure."]}, "run_times": ["search over shapes, conformers and spins, with the learned potential OrbMol-v2, 3 runs (4 to 11 atoms): 11 to 45 s each on 4 vCPUs (AMD EPYC).", "PBE0-D3(BJ) relaxations and vibrations, in the DFT code, 3 runs (4 to 11 atoms): 7 to 341 s each on 4 vCPUs (AMD EPYC).", "single points in four functionals, with PBE0's charges and bond orders, in the DFT code, 3 runs (4 to 11 atoms): 15 to 122 s each on 4 vCPUs (AMD EPYC).", "CCSD(T) in a triple-zeta basis, and MP2 in a quadruple-zeta one, in the DFT code (11 atoms): 173 s on 16 vCPUs (AMD EPYC).", "CCSD(T) in a triple-zeta basis, and MP2 in a quadruple-zeta one, in the DFT code (7 atoms): 88 s on 8 vCPUs (AMD EPYC).", "CCSD(T) in a triple-zeta basis, and MP2 in a quadruple-zeta one, in the DFT code (4 atoms): 3 s on 4 vCPUs (AMD EPYC).", "PBE0-D3(BJ) single points of the two unrelaxed fragments, in the DFT code (7 atoms): 13 s on 4 vCPUs (AMD EPYC)."]}